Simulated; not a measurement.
{"formula": "RbAgUS3", "space_group": "Cmcm", "property": "a calculation that gave no result", "of": {"calculation": "a core-hole calculation", "settings": {"element": "Ag", "functional": "hse06"}}, "method": {"name": "a core-hole calculation in HSE06, for the crystal as relaxed in r²SCAN+rVV10", "program": "dft"}, "notes": ["The remaining notes are on the crystal's structure and ground state.", "A partly filled 5f shell has several states in r²SCAN, and a calculation can end in one that is up to 0.1 eV per atom above the lowest, with another gap and another ranking of the magnetic orders.", "The ground state's moments on uranium are the spins alone, without the orbital moments that spin–orbit coupling brings. The real moments on uranium, and their order, may be quite different, or they may vanish.", "r²SCAN puts the filled 5f levels of uranium too high and the empty ones too low, so the real gap may be much wider than r²SCAN's.", "r²SCAN+rVV10 can choose the wrong magnetic order, or give one to a crystal that really has none."], "caution": "The crystal's structure or ground state is in some doubt; see the notes after the results.", "structure": {"cell": {"a": 4.108, "b": 14.315, "c": 10.503}, "sites": [["Rb", "4c", 0, 0.2587, 0.25], ["Ag", "4c", 0, 0.5461, 0.25], ["U", "4a", 0, 0, 0], ["S", "4c", 0, 0.9408, 0.25], ["S", "8f", 0, 0.376, 0.5401]], "relaxed_in": "r²SCAN+rVV10", "starting_structure": "a measured one from the Crystallography Open Database"}, "ground_state": {"method": "r²SCAN+rVV10", "program": "dft", "energy_above_hull_meV_per_atom": 0, "magnetic_order": "antiferromagnetic"}, "notes_on_the_results": {"notes": ["The electrons did not reach self-consistency.", "The remaining notes are on the crystal's structure and ground state.", "In its magnetic order, a distortion shifts atoms by up to 0.01 Å, which is averaged out in the structure that is given."]}, "run_times": {"this_calculation": ["HSE06 single point, with its SCF unconverged, 2 runs (12 atoms, 24 k-points, spin-polarised): 47 to 69 s each on 16 vCPUs (AMD EPYC)."]}}